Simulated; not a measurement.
{"formula": "Mg4V2O9", "space_group": "P-3c1", "property": "Seebeck coefficient against doping and temperature", "of": {"carriers": "electrons"}, "method": {"name": "Boltzmann equation at a constant relaxation time, on HSE06's bands with spin–orbit coupling, as our own script fitted them to its levels and r²SCAN's", "program": "The DFT code and BoltzTraP2 26.3.1", "known_error": "In our only tests with gaps over 1 eV in r²SCAN, on three oxides and TiCoSb, whose gaps reach 2.2 eV, it fell short of all 14 measured coefficients, typically by a third. Our checks add no k-points between the lines that a note describes, so a value can occasionally be off by several times what they show, above all where many bands cross near an edge, as in a supercell."}, "notes": ["Each mass is that of one parabolic band with as many electrons and the same conductivity or Seebeck coefficient.", "The values without an axis are for grains of all orientations side by side.", "While one sign of carrier conducts, the coefficient depends on how the relaxation time changes with energy, and not on its length. The second set of values has scattering in proportion to the density of states, which in doped crystals missed measurements by more, nearly always falling short, and sometimes had the wrong sign.", "Doping only moves the Fermi level in the static crystal's bands, which is crude at 10²¹ per cm³. Phonon drag and polarons are left out, and whether the crystal can be so doped or so heated isn't calculated.", "The remaining notes are on the crystal's structure and ground state.", "In our tests on thirteen oxides of pentavalent V, the gap in r²SCAN was from 13% narrower than the measured one to 30% wider, and more often wider."], "caution": "Some of these results are doubtful; see the notes after them.", "structure": {"cell": {"a": 5.027, "c": 13.582}, "sites": [["Mg", "4d", "1/3", "2/3", 0.0201], ["Mg", "4d", "1/3", "2/3", 0.3073], ["V", "4c", 0, 0, 0.1448], ["O", "6f", 0.2824, 0, 0.25], ["O", "12g", 0.0303, 0.3304, 0.9133]], "relaxed_in": "r²SCAN", "starting_structure": "a calculated one from the Alexandria database"}, "values": {"net_doping_per_cm3": [1e+18, 1e+19, 1e+20, 1e+21], "seebeck_coefficient_microvolt_per_K": {"300 K": [-780, -581, -383, -189], "600 K": [-844, -645, -447, -249], "900 K": [-879, -680, -482, -284]}, "seebeck_coefficient_with_scattering_by_density_of_states_microvolt_per_K": {"300 K": [-731, -532, -335, -147], "600 K": [-814, -615, -417, -222], "900 K": [-859, -660, -462, -266]}, "seebeck_coefficient_by_axis_microvolt_per_K": {"a": {"300 K": [-779, -581, -383, -188], "600 K": [-840, -642, -443, -246], "900 K": [-876, -678, -480, -282]}, "c": {"300 K": [-780, -582, -384, -189], "600 K": [-846, -647, -449, -252], "900 K": [-880, -682, -483, -285]}}, "conductivity_over_relaxation_time_1e18_per_ohm_m_s": {"300 K": [0.0054, 0.054, 0.54, 5.0], "600 K": [0.0036, 0.036, 0.36, 3.4], "900 K": [0.0027, 0.027, 0.26, 2.5]}, "conductivity_over_relaxation_time_by_axis_1e18_per_ohm_m_s": {"a": {"300 K": [0.003, 0.029, 0.29, 2.7], "600 K": [0.0019, 0.019, 0.19, 1.8], "900 K": [0.0014, 0.014, 0.14, 1.3]}, "c": {"300 K": [0.01, 0.1, 1.0, 9.5], "600 K": [0.0069, 0.069, 0.68, 6.5], "900 K": [0.0051, 0.051, 0.51, 4.9]}}, "fermi_level_above_the_conduction_band_bottom_eV": {"300 K": [-0.17, -0.11, -0.06, 0.01], "600 K": [-0.41, -0.29, -0.17, -0.05], "900 K": [-0.66, -0.48, -0.3, -0.12]}, "conductivity_mass_in_electron_masses": {"300 K": [5.2, 5.2, 5.3, 5.6], "600 K": [7.9, 7.9, 7.9, 8.4], "900 K": [11, 11, 11, 11]}, "seebeck_mass_in_electron_masses": {"300 K": [9.2, 9.2, 9.1, 8.7], "600 K": [7.5, 7.5, 7.5, 7.3], "900 K": [6.6, 6.6, 6.6, 6.4]}, "highest_power_factor_over_relaxation_time_1e10_W_per_m_K2_s": {"300 K": 18, "600 K": 21, "900 K": 21}, "doping_at_that_power_factor_per_cm3": {"300 K": 1e+21, "600 K": 1e+21, "900 K": 1e+21}, "seebeck_coefficient_at_that_power_factor_microvolt_per_K": {"300 K": -189, "600 K": -249, "900 K": -284}, "gap_of_these_bands_eV": 3.49}, "ground_state": {"method": "r²SCAN", "program": "dft", "energy_above_hull_meV_per_atom": 70, "magnetic_order": "none"}, "notes_on_the_results": {"notes": ["The electrons are so heavy that they may hop rather than move in bands, which the calculation assumes.", "The bands are r²SCAN's, corrected by a fit to HSE06's own levels at 37 k-points. Near the edges the fit misses a point that is left out of it by about 3 meV, on average.", "The bands have a gap of 3.49 eV, against a gap of 2.31 eV in r²SCAN with spin–orbit coupling.", "The sums count the calculated bands' states within 1.2 eV of the band edges, with BoltzTraP2's limit on the Fermi function's argument (fd._FD_XMAX) set to 60. For the second set, our script finds the mean squared velocity at each energy in bins of 0.005 meV, on up to eight randomly shifted k-meshes.", "BoltzTraP2 interpolated the bands from 597 k-points that symmetry leaves distinct, and misses further points near the edges by about 1 meV. The crystal's lattice planes lie up to 13.6 Å apart, so each k-point near a band edge was put on a line of 16 across the zone, at right angles to those planes. As a check, the sums were repeated with lines of half as many, and with a Fourier series that is smoother from one line to the next, each time with other random shifts. That changes the given tables of Seebeck coefficients and conductivities by 4% or less, with a coefficient's size taken as at least 86 μV/K and at most 500.", "The highest power factor is sought among the dopings of 10¹⁷ to 10²¹ per cm³ that give the coefficient the carriers' own sign, and leave the Fermi level within 0.5 eV of the gap. At 300, 600 and 900 K it is still rising at one of those limits."]}, "run_times": {"this_property": ["r²SCAN+SOC single point with band energies, 6 runs (30 atoms, 36 k-points): from 10 s (bands at 4 k-points) to 49 s (bands at 62 k-points) on 16 vCPUs, summing to 2.0 min.", "Gaussian-process model of a hybrid's correction to the bands, 3 runs: 1 to 2 s each on 4 vCPUs (AMD EPYC), summing to 5 s.", "HSE06+SOC single point with band energies, 5 runs (30 atoms, 36 k-points, bands at 6 k-points, light settings): 2.4 to 3.2 min each on 32 vCPUs (AMD EPYC), summing to 14 min.", "r²SCAN+SOC single point with band energies, 9 runs (30 atoms, 36 k-points): from 30 s to 5.4 min (both of those: bands at 60 k-points) on 16 vCPUs (Intel Xeon), summing to 14 min.", "BoltzTraP2, band interpolation and Boltzmann transport, 3 runs (30 atoms, 28 bands): from 70 s (305 irreducible k-points) to 82 s (597 irreducible k-points) on 4 vCPUs (Intel Xeon), summing to 3.8 min.", "Together these used 12 vCPU-hours."]}}